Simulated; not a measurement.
{"formula": "Li2PtO3", "space_group": "C2/m", "property": "large polarons", "method": {"name": "r²SCAN, by Fröhlich's model and Feynman's solution of it, from the band masses, the Born charges and the vibrations at Γ", "program": "dft", "known_error": "In our tests on six simple semiconductors and halides, the electrons' coupling lay within 20% of the value that follows from measurements in five (listed by Devreese, arXiv:cond-mat/0004497) and was half of it in CuCl (whose measured phonon we took from memory), and holes, edges of d or f bands and compounds of Pb, Bi or Po weren't tested."}, "notes": ["Spin–orbit coupling is left out. Where an edge is made of the levels of Pt, other than s levels, it can change that carrier's mass severalfold, and the other values change with the mass.", "Masses are in electron masses, at the polar phonons' energy from each band edge, and α is the Fröhlich coupling. The model leaves out short-range forces, which can trap a carrier whatever its α.", "Here k is in the reciprocal vectors of the cell that is given.", "The remaining notes are on the crystal's structure and ground state.", "In our tests on compounds of Rh, Ir, Pd, Pt or Au with oxygen or a halogen, the gap in r²SCAN was typically 30 to 50% narrower than HSE06's, which may itself be too wide."], "structure": {"cell": {"a": 5.195, "b": 8.986, "c": 5.071, "beta": 110}, "sites": [["Li", "2a", 0, 0, 0], ["Li", "2d", 0, 0.5, 0.5], ["Li", "4g", 0, 0.3372, 0], ["Pt", "4h", 0, 0.1667, 0.5], ["O", "4i", 0.2319, 0, 0.7357], ["O", "8j", 0.249, 0.1735, 0.2668]], "relaxed_in": "r²SCAN", "starting_structure": "a calculated one from the Open Quantum Materials Database"}, "values": {"electron_frohlich_coupling": 2.66, "electron_polaron_binding_meV": 163, "electron_polaron_mass_m_e": 2.6, "hole_frohlich_coupling": null, "hole_polaron_binding_meV": null, "hole_polaron_mass_m_e": null, "mean_longitudinal_polar_phonon_meV": 60}, "ground_state": {"method": "r²SCAN", "program": "dft", "energy_above_hull_meV_per_atom": 0, "magnetic_order": "none"}, "notes_on_the_results": {"notes": ["ε∞ is 5.04 and ε₀ is 17.8, and 1/ε∞ − 1/ε₀, as a mean over directions, is 0.143. The longitudinal polar modes that screen most lie between 30 and 82 meV.", "Electrons, at a point near k = (0.14, 1, 0.38): the conductivity mass is 1.5, and α uses ⟨√m⟩² = 1.4. Summed over the polar modes, α is 2.66, and with a mean phonon of 59 meV the length √(ħ/2mω) is 6.7 Å. The polaron is bound by 163 meV, and its mass is 2.6. By direction and band, the masses run from about 0.94 to 4.8 or more, so one mass stands for them only roughly.", "Holes, at the zone-boundary point k = (0, 1, 0): the conductivity mass is 2.2, and α uses ⟨√m⟩² = 2.3. Summed over the polar modes, α is 3.40, and with a mean phonon of 60 meV the length √(ħ/2mω) is 5.2 Å. The polaron is bound by 214 meV, and its mass is 4.9. So heavy a carrier, with so short a length, may really be a small polaron, which this model doesn't describe. None of these numbers for the holes counts as a value, since in r²SCAN another valley at the zone-boundary point k = (0, 1, 0.5), or a flat stretch of the band, lies within 0.05 eV of their edge, and the model leaves that out.", "Each band within 0.12 eV of an edge is calculated out to 0.4 Å⁻¹ from it, and interpolated smoothly between the calculated directions. The conductivity mass is from the carriers' mean squared speed in those bands, by Boltzmann's weights. Their kT is set to two fifths of the phonons' energy, so that a parabolic band's current would be carried at that energy.", "For the coupling and the range of masses, a band is taken as a parabola in each direction, which understates α and the polaron's mass where it flattens further out. Where it doesn't reach the phonons' energy, the parabola is fitted where it comes nearest to that, and is rough. In the coupling, a split-off band counts by its Boltzmann factor at 300 K, or is left out if it's over 0.04 eV away and flat in some direction. A polaron's mass is the conductivity mass times the factor that Feynman's whole solution gives for the ellipsoid that best fits its band."]}, "run_times": {"this_property": ["r²SCAN DFPT Γ-point phonons, permittivity and Born charges with their ground state (12 atoms, 135 k-points, further k-points of its own for the field's response): 32 s on 16 vCPUs (Intel Xeon).", "r²SCAN single point with band energies (12 atoms, 100 k-points, bands at 197 k-points): 3 s on 16 vCPUs (AMD EPYC).", "r²SCAN single point with band energies, 5 runs (12 atoms, 100 k-points): from 5 s (bands at 9 k-points) to 18 s (bands at 105 k-points) on 4 vCPUs, summing to 50 s.", "Together these used 13 vCPU-minutes."]}}